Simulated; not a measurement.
{"formula": "Zn2InPN4", "space_group": "Pmn2_1", "property": "band gap's change with temperature", "method": {"name": "the non-adiabatic theory of Allen, Heine and Cardona, with r²SCAN's electrons and harmonic phonons from displaced atoms in a supercell, and a learned potential's thermal expansion", "program": "VASP 6.6.1, with our DFT code for the Born charges, the electronic permittivity and the expansion's effect on the gap; UPET 0.3.1 for the learned potentials; phonopy 4.13.0 to test the phonons; and our own scripts for the force constants, the longest polar waves, Fröhlich's estimate and the expansion", "known_error": "In our tests on tetrahedral group IV, III–V and II–VI semiconductors, 12 slopes near 300 K were typically 12% off measurement, mostly too gentle, and 15 zero-point shifts 40% off (most against the values in Miglio et al., arXiv:2011.12765), mostly too large in size, but other crystals may err far more: in LiH the method missed nearly all of the gap's measured fall from 0 to 300 K."}, "notes": ["Each shift, and each change of the cell, is from the static crystal, whose atoms are at rest. A band edge's shift is positive upward in energy. The edges' wave vectors are the ground state's, and a real or warm crystal may order its valleys otherwise. Excitons, spin–orbit coupling and the phonons' anharmonicity are left out.", "The thermal expansion is by the quasi-harmonic approximation to first order, in the learned potential PET-OMAD, on a structure that the potential relaxed and DFT didn't. Its strains are put on the cell that is given, and DFT gives their effect on the gap.", "Such potentials' expansions are typically 10 to 20% off measurement, and sometimes far more, and they often err on which axis expands more.", "The phonons were calculated in one supercell, of 64 atoms and with one wave vector for its electrons, and interpolated to a mesh of 12×14×14, with a correction for longer polar waves.", "A broadening of the levels by 20 meV leaves the polar phonons' part of the slope unsure by about 20%, and usually too steep.", "The interpolation has the atoms' dipoles but not their quadrupoles, which overstates the piezoelectric coupling to sound, and can steepen the gap's fall by a few hundredths of a meV/K.", "Fröhlich's binding, αħω, is what the field of the polar phonons alone would give a carrier at its band edge, and is only for comparison. Its mass is the square of the mean of √m over directions and over the edge's bands, a polar phonon's energy from the edge.", "The gap at 300 K is the ground state's gap plus the shift, so it has that gap's error.", "The remaining notes are on the crystal's structure and ground state.", "The gap in r²SCAN is typically 20 to 30% too narrow, by our tests."], "caution": "Some of these results are doubtful; see the notes after them.", "values": {"slope_at_300_K_meV_per_K": -0.42, "zero_point_shift_meV": -266, "shift_at_300_K_meV": -334, "change_from_0_to_300_K_meV": -68, "band_gap_at_300_K_in_r²SCAN_eV": 1.52, "by_vibrations_at_a_fixed_lattice": {"slope_at_300_K_meV_per_K": -0.34, "zero_point_shift_meV": -223, "shift_at_300_K_meV": -280}, "by_thermal_expansion": {"slope_at_300_K_meV_per_K": -0.08, "zero_point_shift_meV": -42, "shift_at_300_K_meV": -53}, "valence_edge_at_a_fixed_lattice": {"at": "Γ", "slope_at_300_K_meV_per_K": 0.19, "zero_point_shift_meV": 134, "shift_at_300_K_meV": 167}, "conduction_edge_at_a_fixed_lattice": {"at": "Γ", "slope_at_300_K_meV_per_K": -0.15, "zero_point_shift_meV": -89, "shift_at_300_K_meV": -113}, "frohlich_coupling": {"hole": 1.5, "electron": 0.64}, "frohlich_binding_meV": {"hole": 116, "electron": 50}, "frohlich_mass_m_e": {"hole": 1.4, "electron": 0.27}, "mean_electronic_permittivity": 5.4, "mean_static_permittivity": 10.7, "mean_polar_phonon_meV": 79, "mean_phonon_meV": 54, "rms_displacement_along_one_axis_pm": {"N": {"0 K": 4.9, "300 K": 6.5}, "P": {"0 K": 3.7, "300 K": 5.2}, "Zn": {"0 K": 4.0, "300 K": 7.0}, "In": {"0 K": 3.3, "300 K": 6.6}}, "volume_change_in_a_learned_potential_percent": {"0 K": 0.76, "300 K": 0.96}, "axes_change_at_300_K_in_a_learned_potential_percent": {"a": 0.37, "b": 0.3, "c": 0.29}}, "structure": {"cell": {"a": 6.389, "b": 5.513, "c": 5.226}, "sites": [["Zn", "4b", 0.2477, 0.1694, 0], ["In", "2a", 0, 0.3476, 0.4986], ["P", "2a", 0, 0.6806, 0.0015], ["N", "2a", 0, 0.3912, 0.9101], ["N", "2a", 0, 0.6958, 0.3169], ["N", "4b", 0.2095, 0.8222, 0.8866]], "relaxed_in": "r²SCAN", "starting_structure": "a calculated one from the Alexandria database"}, "ground_state": {"method": "r²SCAN", "program": "our DFT code", "energy_above_hull_meV_per_atom": 0, "band_gap_eV": 1.85, "magnetic_order": "none"}, "notes_on_the_results": {"notes": ["A second learned potential, PET-MAD, gives its own expansion, likewise of a structure that it relaxed, which moves the gap by −43 meV at 0 K and −54 meV at 300 K, with a slope of −0.077 meV/K.", "Halving that mesh moves the shifts at 0 and 300 K by 15 and 7 meV, and the slope by 0.04 meV/K.", "Another valley lies close to the valence edge, and may shift differently.", "In VASP's runs for the vibrations, the gap between the wave vectors of the ground state's edges is 1.88 eV before any shift."]}, "run_times": {"this_property": ["Our DFT code, r²SCAN single point, 5 runs (16 atoms): from 18 s (96 k-points) to 29 s (200 k-points) on 4 vCPUs (AMD EPYC), summing to 2.2 min.", "Our DFT code, r²SCAN DFPT permittivity and Born charges with their ground state (16 atoms, 96 k-points, further k-points of its own for the field's response): 20 s on 16 vCPUs (AMD EPYC).", "The learned potential PET-OMAD, relaxation, and quasi-harmonic phonons in supercells (16-atom unit cell): 3.3 min on 4 vCPUs (AMD EPYC).", "Our DFT code, r²SCAN single point with band energies, 6 runs (16 atoms, 48 k-points): from 13 s (bands at 11 k-points) to 21 s (bands at 42 k-points) on 4 vCPUs (AMD EPYC), summing to 1.7 min.", "The learned potential PET-MAD, relaxation, and quasi-harmonic phonons in supercells (16-atom unit cell): 4.6 min on 4 vCPUs (AMD EPYC).", "Our DFT code, r²SCAN single point, 3 runs (16 atoms, 200 k-points): 21 to 23 s each on 4 vCPUs (AMD EPYC), summing to 67 s.", "Our DFT code, r²SCAN single point with band energies, 3 runs (16 atoms, 48 k-points, bands at 42 k-points): 18 s each on 4 vCPUs (AMD EPYC), summing to 54 s."]}}